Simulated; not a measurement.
{"material": "amorphous Si₁₉Sb₆Te₅₁.₈Se₂₃.₂", "family": "chalcogenide glasses", "design": {"Ge": 0, "As": 0, "Sb": 6, "Si": 19, "Ga": 0, "chalcogens": {"Te": 69, "Se": 31}}, "nominal_atomic_percent": {"Si": 19, "Sb": 6, "Te": 51.75, "Se": 23.25}, "method": "One small cell of this glass, which a learned potential quenched from the melt. r²SCAN-D3 in the DFT code relaxed the atoms without spin, in a cell whose volume the potential had set, and HSE06 was run on the result. A gap lies between a cell's highest filled and lowest empty levels at Γ. The gap without tail states leaves about four orbitals per hundred atoms out of each band. The formation energy is from the elements' crystals, with no correction. The quench is many orders of magnitude faster than any real melt's, and the glass has no hydrogen or pores, so a deposited film may be denser or lighter. This composition may crystallise or unmix when it is really melted. In tests r²SCAN-D3 lowered the potential's resting cells by 20 to 75 meV/atom, so the potential's structures are approximate. No glass with Sb and without Ge was compared with measurements. In such selenides this potential has given Sb four Se at 2.72 Å, where measured Ge–Ga–Sb–Se glasses have three at 2.58 Å, so this network may be its artefact.", "check_against_measurements": "None of these values has been checked against measurements.", "atoms_in_the_cell": {"Sb": 4, "Se": 19, "Si": 15, "Te": 41}, "shows_crystalline_order": false, "formation_energy_ev_per_atom": -0.091, "r2scan_gap_ev": 0.356, "r2scan_gap_without_tail_states_ev": 1.318, "hse06_gap_ev": 0.58, "hse06_gap_without_tail_states_ev": 1.714, "relaxation": {"converged": true, "steps": 16, "energy_change_ev": -2.179, "largest_force_left_ev_per_angstrom": 0.054}, "structure_from_the_learned_potential": {"cubic_cell_side_angstrom": 14.107, "positions_angstrom": {"Sb": [[2.248, 5.196, 0.249], [1.732, 5.002, 9.118], [2.635, 10.195, 7.283], [3.393, 13.889, 5.426]], "Se": [[11.934, 8.355, 0.043], [12.073, 12.054, 6.482], [12.8, 13.328, 0.995], [11.9, 13.524, 11.494], [13.092, 1.283, 6.718], [3.337, 4.307, 4.723], [5.241, 7.341, 12.97], [2.334, 2.678, 8.002], [8.475, 7.582, 11.118], [7.911, 4.514, 12.654], [0.298, 5.617, 6.96], [0.444, 10.261, 1.758], [11.899, 8.293, 8.042], [12.316, 10.3, 12.799], [8.596, 4.044, 9.157], [8.258, 2.985, 3.87], [5.861, 2.475, 6.832], [10.762, 0.297, 3.847], [4.049, 8.182, 2.296]], "Si": [[7.048, 3.995, 5.561], [9.183, 5.4, 10.94], [11.279, 0.055, 6.067], [8.701, 0.896, 4.66], [12.464, 0.635, 13.32], [10.685, 7.425, 6.311], [4.481, 6.448, 0.857], [7.455, 6.73, 12.996], [14.01, 13.293, 6.391], [5.416, 5.168, 4.248], [14.061, 8.214, 0.846], [3.954, 3.78, 6.874], [14.063, 7.805, 7.436], [13.775, 11.508, 14.09], [8.627, 5.032, 7.058]], "Te": [[5.421, 7.7, 4.451], [3.403, 11.659, 0.536], [2.039, 1.815, 1.228], [1.44, 7.562, 13.029], [8.421, 11.673, 11.183], [5.719, 12.835, 13.762], [6.261, 1.467, 10.775], [4.373, 1.461, 12.847], [9.516, 11.441, 1.567], [11.133, 8.596, 4.126], [11.686, 5.457, 11.431], [12.843, 4.561, 1.715], [9.451, 10.972, 8.781], [5.595, 9.514, 8.901], [0.066, 2.521, 3.01], [9.105, 0.708, 7.16], [10.776, 2.277, 0.16], [4.237, 5.942, 8.135], [9.378, 0.255, 11.077], [0.738, 9.162, 5.453], [5.928, 4.621, 1.811], [1.256, 8.593, 9.435], [0.269, 2.182, 12.696], [6.969, 13.373, 3.799], [9.093, 10.499, 4.14], [1.52, 12.691, 8.206], [7.178, 11.019, 7.177], [1.015, 13.182, 4.139], [7.37, 10.186, 0.438], [12.826, 3.185, 10.459], [8.242, 7.517, 7.039], [4.378, 11.269, 5.081], [1.598, 12.24, 12.629], [3.511, 4.093, 12.075], [5.286, 13.798, 8.937], [10.947, 4.925, 6.069], [8.354, 7.594, 1.059], [4.515, 11.575, 10.421], [8.657, 0.573, 13.817], [4.69, 0.774, 3.091], [0.227, 6.653, 2.824]]}}, "structure_relaxed_by_dft": {"cubic_cell_side_angstrom": 14.107, "positions_angstrom": {"Sb": [[2.267, 5.486, 0.299], [1.662, 5.23, 8.952], [2.838, 10.052, 6.882], [3.811, 14.002, 5.225]], "Se": [[11.624, 8.418, 0.014], [12.382, 12.067, 5.857], [12.78, 13.488, 0.885], [12.062, 13.227, 11.387], [13.313, 1.148, 6.909], [3.422, 4.252, 4.884], [5.387, 7.699, 13.251], [2.333, 2.705, 8.093], [8.43, 7.6, 11.309], [7.821, 4.571, 12.906], [0.389, 5.751, 6.7], [0.097, 10.317, 1.697], [12.068, 8.374, 8.13], [11.926, 10.425, 12.772], [7.954, 4.123, 9.375], [8.395, 3.286, 3.98], [5.911, 2.4, 6.89], [11.101, 0.804, 3.778], [3.85, 8.062, 2.743]], "Si": [[7.076, 4.01, 5.723], [8.953, 5.358, 11.034], [11.534, 0.091, 5.928], [8.976, 1.157, 4.507], [12.428, 0.58, 13.031], [10.798, 7.238, 6.615], [4.467, 6.673, 1.03], [7.491, 6.812, 13.254], [0.198, 13.288, 6.208], [5.438, 5.211, 4.396], [13.767, 8.259, 0.726], [4.022, 3.753, 7.049], [0.048, 7.929, 7.275], [13.497, 11.552, 14.004], [8.56, 4.996, 7.321]], "Te": [[5.634, 7.731, 4.581], [3.196, 11.129, 0.336], [1.596, 1.119, 0.458], [1.221, 7.649, 12.957], [8.589, 11.172, 11.101], [5.214, 12.764, 13.57], [6.37, 1.065, 11.246], [3.976, 2.005, 13.414], [9.941, 11.241, 2.255], [11.18, 8.202, 4.292], [11.446, 5.531, 11.128], [12.761, 4.436, 1.636], [9.339, 10.969, 8.508], [5.456, 9.763, 8.689], [0.387, 2.555, 2.596], [9.259, 0.555, 6.953], [10.579, 2.156, 13.764], [4.367, 5.88, 8.328], [9.087, 13.909, 11.202], [0.587, 9.347, 5.247], [5.72, 4.672, 1.919], [1.5, 8.565, 9.208], [14.083, 2.343, 12.19], [7.482, 13.706, 3.106], [9.331, 10.267, 4.77], [1.775, 12.484, 8.018], [6.819, 11.423, 7.036], [1.334, 13.545, 3.976], [7.868, 10.071, 0.906], [12.446, 3.226, 10.012], [8.359, 7.508, 7.275], [4.589, 11.369, 4.767], [1.361, 11.942, 12.5], [3.427, 4.388, 12.089], [4.871, 13.824, 9.472], [10.998, 4.718, 6.718], [8.487, 7.389, 1.367], [4.714, 11.498, 10.99], [8.718, 0.145, 14.017], [5.09, 0.975, 2.921], [13.988, 6.684, 2.728]]}}, "run_times": ["a learned potential's quench at 0.5 K/ps in LAMMPS, 4 melts to a run, 4 runs (400 atoms): 5,514 to 6,146 s each on 4 vCPUs (AMD EPYC).", "a learned potential's quench of 6 small cells in LAMMPS (77 atoms): 187 s on 4 vCPUs (AMD EPYC).", "r²SCAN-D3 relaxation, 6 runs (77 to 82 atoms): 105 to 981 s each on 16 vCPUs (AMD EPYC, Intel Xeon).", "r²SCAN-D3 single point, 6 runs (77 to 82 atoms): 13 to 35 s each on 16 vCPUs (AMD EPYC, Intel Xeon).", "HSE06 single point, 6 runs (77 to 82 atoms): 43 to 91 s each on 16 vCPUs (Intel Xeon)."]}